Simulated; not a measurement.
{"formula": "CoMnFeO4", "space_group": "P4_122", "property": "magnetic ordering temperature, exchange couplings and magnons", "method": {"name": "r²SCAN linear response, with a classical Monte Carlo", "program": "The DFT code and UppASD 6.0.2", "known_error": "On insulators it came within a fifth of the measured ordering temperature for 10 of 16 in our first test, but within a quarter for only 3 of 11 in a second, where it gave 0.5 to 5 times the measured one."}, "notes": ["These values belong to the calculated collinear order, which may well not be the real one, and another order would have others.", "The spins are turned slightly, with all the electrons free to relax, and the energy is mapped on E = −Σ J e·e over pairs of unit vectors, so a positive J favours parallel spins.", "The response is on a k-mesh of 432 points, with 292 empty bands and a smearing of 0.1 eV.", "The response leaves out the U with which the crystal was relaxed.", "The Curie–Weiss temperature is much rougher than an ordering temperature, and can have the wrong sign where couplings compete.", "An element's sites are numbered as they come in the structure.", "The remaining notes are on the crystal's structure and ground state.", "In our tests on oxides, the gap in r²SCAN with a U missed measured ones by 0.5 eV on average, and was about as often too wide as too narrow.", "r²SCAN+U can choose the wrong magnetic order, or give one to a crystal that really has none."], "caution": "Some of these results are doubtful; see the notes after them.", "values": {"curie_temperature_K": null}, "structure": {"cell": {"a": 5.856, "c": 8.82}, "sites": [["Co", "4c", 0.2462, 0.2462, 0.375], ["Mn", "4a", 0, 0.2524, 0], ["Fe", "4b", 0.5, 0.2493, 0], ["O", "8d", 0.0285, 0.2443, 0.7516], ["O", "8d", 0.2453, 0.4825, 0.9873]], "relaxed_in": "r²SCAN+U (U = 2.3 eV on Co, 1.7 eV on Mn and 2.5 eV on Fe)", "starting_structure": "a calculated one from the Open Quantum Materials Database"}, "ground_state": {"method": "r²SCAN+U", "program": "dft", "energy_above_hull_meV_per_atom": 23, "magnetic_order": "ferrimagnetic", "kind_of_order_is_decided_in_this_method": false}, "notes_on_the_results": {"notes": ["Since this calculation closes the gap, none of the figures below is given as a value.", "In this calculation it is a metal, although the ground state has a gap, so what follows are a metal's couplings and may be far from the insulator's. Its spins are Co 2.84, Mn 3.88 and Fe 4.80 μB, with what they induce around them. The moments on O1 (0.11 μB) and O2 (0.13 μB) count as induced, and not as spins.", "The chief couplings in meV, each with the first atom's number of such neighbours and how their spins lie: Mn–Fe −27.1 (2 at 2.93 Å, parallel), −5.1 (2 at 3.02 Å, parallel); Fe–Fe +5.7 (2 at 3.03 Å, parallel); Mn–Mn −0.8 (2 at 3.04 Å, parallel); Co–Fe −20.6 (2 at 3.44 Å, opposed), −15.9 (2 at 3.49 Å, opposed), −13.0 (2 at 3.63 Å, opposed); Co–Mn −15.5 (2 at 3.44 Å, opposed), −11.0 (2 at 3.44 Å, opposed), −13.9 (2 at 3.61 Å, opposed). They are chosen by strength, number and nearness, and the strongest left out is Co–Co −2.3 (2 at 3.70 Å, parallel).", "All of one atom's couplings add up to: Co +167, Mn +11.9, Fe +39.1 meV. In such a sum each counts as positive where it favours this order. The model fades them out between 7 and 14 Å, and each sum is of the faded ones, though the chief couplings are given whole. In the model, parallel spins lie 119 meV per spin above this order, with the structure held.", "Cooled in UppASD, the model ends in a spiral or canted state, 4.0 meV per spin below this order. That gain is 9.9% of the cooled state's energy. In that state the Mn–Fe pairs at 2.93 Å that are parallel in this order have a mean cosine of −0.05, and the Co–Mn pairs at 3.44 Å that are opposed in this order have a mean cosine of −0.62.", "In a classical Monte Carlo (UppASD) the cooled state orders at 220 K, against 371 K in mean field. That state isn't the collinear order that was calculated. Couplings from small turns may not hold so far from the calculated order, so they suggest only that turning some spins would lower it. The Curie–Weiss temperature is −578 K. In a ferrimagnet the Curie–Weiss temperature describes only the susceptibility far above the transition, and says little about the transition itself.", "The remaining notes are on the crystal's structure and ground state.", "The magnetic order is undecided, since the lowest states are too close to rank with confidence.", "In rougher runs, whose k-points may differ, another magnetic order lies only 0.9 meV per Co or Mn or Fe atom above the one that is given, and has a gap in r²SCAN+U that is about 0.4 eV wider."]}, "run_times": {"this_property": ["r²SCAN single point (28 atoms, 75 k-points, spin-polarised, light settings): 82 s on 4 vCPUs (AMD EPYC).", "r²SCAN single point with exchange couplings (28 atoms, 432 k-points, spin-polarised): 2.7 h on 32 vCPUs (AMD EPYC).", "UppASD, classical Heisenberg Monte Carlo temperature scan with the model's ground state (12 spins and 2,796 couplings per cell, supercells of some thousands of spins): 35 s on 16 vCPUs (AMD EPYC).", "Together these used 88 vCPU-hours."]}}